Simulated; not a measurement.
{"formula": "Sr3IrIn", "space_group": "Pmmn", "property": "plasma frequency and Fermi velocity", "method": {"name": "r²SCAN", "program": "The DFT code and BoltzTraP2 26.3.1", "known_error": "In our tests on 28 metals, its plasma frequencies missed the measured ones by 13% in the median and were mostly too high, most of all in the magnets Fe and FeSn, at 1.7 and 2.6 times the measured."}, "notes": ["BoltzTraP2 interpolated the bands from 708 irreducible k-points. The sums over the Fermi surface are at 300 K, without spin–orbit coupling. The plasma frequency is Drude's, unscreened. All electrons are taken to have one mean free path λ, which isn't calculated. Correlations that make electrons heavier are left out."], "values": {"plasma_frequency_eV": 2.44, "rms_fermi_velocity_1e5_m_per_s": 3.33, "resistivity_times_mean_free_path_1e-16_ohm_m2": 31.1, "lowest_plasma_frequency_eV": 1.72, "highest_plasma_frequency_eV": 2.77, "resistivity_times_mean_free_path_along_best_axis_1e-16_ohm_m2": 24.2, "resistivity_times_mean_free_path_along_worst_axis_1e-16_ohm_m2": 54.4}, "structure": {"origin_choice": 2, "cell": {"a": 4.169, "b": 11.075, "c": 7.735}, "sites": [["Sr", "2a", 0.25, 0.25, 0.1204], ["Sr", "4e", 0.25, 0.0663, 0.7224], ["Ir", "2b", 0.25, 0.75, 0.1771], ["In", "2b", 0.25, 0.75, 0.5216]], "relaxed_in": "r²SCAN", "starting_structure": "a calculated one from the Alexandria database"}, "ground_state": {"method": "r²SCAN", "program": "dft", "energy_above_hull_meV_per_atom": 117, "magnetic_order": "none"}, "notes_on_the_results": {"notes": ["The plasma frequency is 2.77 eV along c, 2.70 along a and 1.72 along b, with a root mean square of 2.44. On their own k-mesh, these sums have 0.74 states per eV and atom at the Fermi level.", "The resistivity times λ is 24.2 × 10⁻¹⁶ Ω m² along a, 27.1 along c and 54.4 along b, with a harmonic mean of 31.1."]}, "run_times": {"this_property": ["r²SCAN single point with band energies, 7 runs (10 atoms, 120 k-points): from 9 s (bands at 46 k-points) to 28 s (bands at 708 k-points) on 16 vCPUs (AMD EPYC), summing to 2.2 min.", "BoltzTraP2, band interpolation and Boltzmann transport, 4 runs (10 atoms, 7 bands): from 3 s (46 irreducible k-points) to 5 s (708 irreducible k-points) on 4 vCPUs (AMD EPYC), summing to 15 s.", "Together these used 36 vCPU-minutes."]}}